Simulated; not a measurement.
{"fragment": "CH2CCH", "formula": "C3H3", "face": "η₂-CuAl(001)", "about": "Part of a network of reactions for the thermal atomic layer deposition of CuAl on itself. The slab was cut from the crystal at rev-vdW-DF2's lattice (a = 12.064, b = 4.085, c = 6.914 Å), and is 11.3 Å thick, with its lowest 70% of atoms held and Al and Cu outermost. That cell is monoclinic, with β = 124.9°. In rev-vdW-DF2 it had the lowest surface energy of 43 endings of 6 low-index faces that aren't polar, each in its smallest cell, at chemical potentials midway between those of the film's equilibria with its two neighbouring solids. In rev-vdW-DF2's tests of this slab with Cl, CO and an adatom, a finer k-mesh than the energies' moved an energy of adsorption by up to 0.02 eV (1.6%), a wider cell (where the site was the same) by 0.01 eV (1.1%), and more held layers by 0.05 eV (3.6%), where the percentages are of those energies' mean size. The film is taken to be this form of the crystal, though it may grow in another, or be amorphous.", "method": "Plane-wave PAW DFT. rev-vdW-DF2 made the structures and vibrations, from starts that learned potentials proposed, and r²SCAN+rVV10, optB88-vdW and RPBE are single points on those structures. optB88-vdW is close kin to rev-vdW-DF2, so their agreement shows little, and RPBE has no dispersion, so it binds large fragments too weakly. A star marks what is adsorbed. Each fragment is alone in its cell on a clean face, where a film that grows is crowded and rough. Energies are electronic, with no zero-point energy unless they say so. The slab is Al60Cu55, with its lowest 80 atoms held, in a cell of 1.23 nm² by 27.5 Å, with a dipole correction. Its k-mesh is 2×2 shifted for structures and 3×3 shifted for energies, which are extrapolated from a Gaussian smearing of 0.2 eV. Each energy had a search for lower electronic states. rev-vdW-DF2's also tested for a magnet, and the other methods have spin only where it found one. Free molecules and solids were relaxed in rev-vdW-DF2 too, in cells and meshes of their own, and each method has one cutoff for them and the slab. Atoms count as bonded within 1.22 times the sum of their covalent radii plus 0.1 Å, and hollows of different stacking aren't told apart. Wavenumbers are with the slab held still, so by the reduced mass the stretch of a bond to one of its atoms is too low, by up to about half where that atom is much the lighter.", "search": "The learned potential PET-MAD relaxed 112 starts, which were made by docking it at random sites. It then tried 64 changes to the lowest. Another learned potential relaxed 144 more starts. DFT relaxed 4 of the proposed structures.", "known_errors": ["Against 9 binding energies of H, O and small molecules on Ru, Rh and Ir, derived from measurements, the mean absolute error was 0.33 eV (29% of the mean size) in rev-vdW-DF2, 0.49 (43%) in r²SCAN+rVV10, 0.33 (29%) in optB88-vdW and 0.29 (25%) in RPBE. In rev-vdW-DF2, all of them were too strong. RPBE's error is mostly that of NH₃ and two alkanes, which it binds too weakly or not at all. In rev-vdW-DF2, 7 differences between them of over 0.2 eV (0.61 on average) were 25% off, and 100% had the right sign. So rev-vdW-DF2 missed our pass mark (0.2 eV and 25%, with differences under 50% off and 85% right in sign). Trends between faces are barely tested. No measured case had a halogen, a precursor or a large ligand, or was on Mo or a compound.", "A random 75 early fragments were searched again, about three times as hard and from another seed. In rev-vdW-DF2 that found a state over 0.1 eV lower (3% of a mean formation energy) in 6 of them, by at most 0.8 eV. The larger ones among them had had about 50 to 65 starts on PET-MAD, where later ones have 112."], "formation_energy_eV": {"reaction": "3 CH4(g) → CH2CCH* + 4.5 H2(g)", "rev-vdW-DF2": 3.37, "r²SCAN+rVV10": 3.83, "optB88-vdW": 3.22, "RPBE": 4.3, "range": "1.08 eV, 29% of their mean size (0.61 eV without RPBE)", "signs": "agree"}, "in_rev-vdW-DF2": {"bonded": "C to 1 Al and 1 Cu; C to 2 Al; C to 1 Al", "bonds_to_the_slab_Å": {"C1–Al(s)": [1.96], "C1–Cu(s)": [2.26], "C3–Al(s)": [2.07, 2.44], "C4–Al(s)": [2.1]}, "own_bonds_Å": {"C1–H2": 1.11, "C1–C3": 1.43, "C3–C4": 1.44, "C4–H5": 1.1, "C4–H6": 1.1}, "bader_charge_e": -1.98, "bader_charges_e": {"C1": -0.84, "H2": 0.01, "C3": -0.65, "C4": -0.52, "H5": 0.02, "H6": 0.01}, "work_function_eV": {"clean": 4.09, "with_it": 4.15}, "d_band_centre_of_the_bonded_atoms_when_clean_eV": -3.45, "largest_move_of_a_slab_atom_Å": 0.53, "poses_and_their_eV_above_it_on_the_structures_mesh": [["C to 1 Al and 1 Cu; C to 2 Al; C to 1 Al", 0.0], ["C to 2 Al; C to 1 Al and 1 Cu; C to 1 Cu", 0.16], ["C to 1 Al and 1 Cu; C to 2 Al; C to 1 Al", 0.26], ["C to 1 Al (×2)", 0.27]], "structure_Å": "C1 0.00 0.00 1.48; H2 -0.29 -0.64 2.33; C3 1.37 0.39 1.44; C4 2.39 -0.42 2.06; H5 2.07 -1.14 2.83; H6 3.38 0.03 2.23; Cu(s) -0.21 -1.67 -0.04; Al(s) -1.32 0.68 0.21; Al(s) 1.96 1.92 0.18; Al(s) 2.40 -1.47 0.24"}, "run_times": ["a search for a fragment's poses with the learned potential PET-MAD (121 atoms): 681 s on 16 vCPUs (AMD EPYC).", "relaxations with a learned potential, and not DFT (121 atoms): 17 s on one shared H100.", "rev-vdW-DF2 relaxation of a slab, 5 runs (115 to 121 atoms): 109 to 196 s each on 16 vCPUs (AMD EPYC, Intel Xeon).", "rev-vdW-DF2 single point on a slab, with a search for lower electronic states, 3 runs (115 to 121 atoms): 61 to 696 s each on 16 vCPUs (AMD EPYC, Intel Xeon).", "r²SCAN+rVV10 single point on a slab, with a search for lower electronic states, 2 runs (115 to 121 atoms): 171 to 240 s each on 16 vCPUs (AMD EPYC, Intel Xeon).", "optB88-vdW single point on a slab, with a search for lower electronic states, 2 runs (115 to 121 atoms): 140 to 266 s each on 16 vCPUs (Intel Xeon).", "RPBE single point on a slab, with a search for lower electronic states, 2 runs (115 to 121 atoms): 43 to 58 s each on 16 vCPUs (AMD EPYC).", "rev-vdW-DF2 force constants of an adsorbate by finite differences in the DFT code (121 atoms): 842 s on 16 vCPUs (AMD EPYC)."]}